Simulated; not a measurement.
{"formula": "NaAuS4O14", "space_group": "P2_1/c", "property": "Mössbauer parameters", "of": {"nucleus": "197Au"}, "method": {"name": "r²SCAN", "program": "dft", "known_error": "Those of linear gold(I) were 11 to 38% too small, and those of square-planar gold(III) up to 1.9 mm/s off, most of all where the measured one is near zero."}, "notes": ["Spin–orbit coupling is left out, which can move the gradients at and beside Au. In our tests it moved some heavy elements' by next to nothing, and Bi's in Bi₂Se₃ by over half.", "The remaining notes are on the crystal's structure and ground state.", "In our tests on compounds of Rh, Ir, Pd, Pt or Au with oxygen or a halogen, the gap in r²SCAN was typically 30 to 50% narrower than HSE06's, which may itself be too wide."], "structure": {"cell": {"a": 5.423, "b": 12.017, "c": 9.883, "beta": 113.67}, "sites": [["Na", "2a", 0, 0, 0], ["Au", "2d", 0.5, 0, 0.5], ["S", "4e", 0.2857, 0.0357, 0.7403], ["S", "4e", 0.351, 0.2259, 0.5821], ["O", "4e", 0.0714, 0.0015, 0.7795], ["O", "4e", 0.1853, 0.1559, 0.6635], ["O", "4e", 0.1813, 0.1805, 0.0233], ["O", "4e", 0.2765, 0.538, 0.1128], ["O", "4e", 0.3229, 0.1497, 0.4529], ["O", "4e", 0.3784, 0.7387, 0.8148], ["O", "4e", 0.4493, 0.5481, 0.6482]], "relaxed_in": "r²SCAN", "starting_structure": "a measured one from the Crystallography Open Database"}, "values": {"sites": {"Au": {"isomer_shift_mm_per_s": null, "quadrupole_splitting_mm_per_s": -0.99, "Vzz_1e21_V_per_m2": -8.99, "asymmetry": 0.45, "Vzz_axis": "at 55° to its shortest bond (to O)"}}}, "ground_state": {"method": "r²SCAN", "program": "dft", "energy_above_hull_meV_per_atom": 0, "magnetic_order": "none"}, "notes_on_the_results": {"notes": ["The parameters are for atoms at rest. Velocities are for the γ ray of 77.3 keV. The splitting has the sign of eQVzz, for the ground level's tabulated quadrupole moment Q of +547 mb (Stone, IAEA, INDC(NDS)-0833, 2021).", "At Au the isomer shift comes out as −0.34 mm/s.", "By Löwdin's projections in the DFT code, Au's d orbitals hold 8.99 electrons, and dxy + dx²−y² − (dxz + dyz)/2 − dz² is −0.14, with z along the axis of Vzz. These counts move charge from anions to cations, so they compare only between sites with like neighbours, and to about 0.03 electron. A positive imbalance makes Vzz more positive, but uneven p orbitals, which aren't counted, often outweigh it.", "The isomer shift is against a source in Pt, from the density at the nucleus by a straight line that is fitted to the measured shifts of 12 sites. It misses those by nearly a fifth of their range, so the shift isn't given as a value."]}, "run_times": {"this_property": ["r²SCAN single point with electric field gradients (40 atoms, 72 k-points): 1.9 min on 4 vCPUs (Intel Xeon).", "r²SCAN single point (40 atoms, 72 k-points): 31 s on 16 vCPUs (AMD EPYC).", "Together these used 16 vCPU-minutes."]}}